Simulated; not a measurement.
{"formula": "BaB2O4", "space_group": "R3c", "property": "spontaneous polarisation and its reversal", "method": {"name": "r²SCAN, by the Berry phase along a path from a relaxed non-polar structure, at 0 K", "program": "The DFT code, with our own scripts for that structure, the path, the branch and the barrier", "known_error": "In our tests on 22 ferroelectric phases, the polarisation at 0 K was typically 28% from the one measured at finite temperature and usually too high, by half or more in all five with barriers under 5 meV per atom. At worst it was 6.6 times the measured one in SrBi₂Ta₂O₉ and 3.5 times in Sn₂P₂S₆, or 1.9 and 2.3 times other published values, which we took up only after seeing those misses. No measurement tests the barrier or the field."}, "notes": ["The polarisation is the change from the reference, a non-polar structure halfway to the reversed crystal, on the one branch that the Berry phase follows over 7 points of a path from there to the crystal, which are interpolated and not relaxed. It is the charge that this route carries, and one that moves other atoms, or turns whole molecules, can give another size or the opposite sign.", "The reference was relaxed with its symmetry held, and is given with its own axes, origin and order of sites.", "The ideal field comes from the path's steepest slope of the energy against the polarisation, with the whole crystal turning over at once. Real crystals switch at far lower fields, by moving the walls between domains, if they don't break down first.", "Of three far references that were found, DFT was given only the one that a learned potential, PET-OMat, chose after relaxing each itself. No value here is the potential's.", "The remaining notes are on the crystal's structure and ground state.", "A real form can lie above another if it is made at high pressure or temperature. DFT can also misrank two forms, as r²SCAN puts rutile above anatase, and hcp Co above bcc.", "The gap in r²SCAN is typically 20 to 30% too narrow, by our tests."], "caution": "Some of these results are doubtful; see the notes after them.", "values": {"spontaneous_polarisation_μC_per_cm2": 3.1, "switching_barrier_upper_bound_meV_per_atom": 22.8, "polar_well_depth_upper_bound_meV_per_atom": 12.4, "ideal_switching_field_upper_bound_MV_per_cm": 358, "its_components_along_the_axes_μC_per_cm2": {"c": -3.1}, "quanta_between_branches_μC_per_cm2": {"c": 35.1}, "shifts_along_the_polarisation_Å": {"Ba": 0.09, "B1": 0.11, "B2": -0.1, "O1": 0.06, "O2": -0.05, "O3": 0.19, "O4": -0.2}, "reference_band_gap_eV": 5.11, "reference_energy_above_the_crystal_meV_per_atom": 12.4, "reference_structure": {"space_group": "R-3c", "cell": {"a": 12.544, "c": 12.863}, "sites": [["Ba", "18e", 0.3474, 0, 0.25], ["B", "36f", 0.031, 0.1264, 0.3893], ["O", "36f", 0.03, 0.1215, 0.6172], ["O", "36f", 0.0607, 0.2422, 0.4021]]}}, "structure": {"cell": {"a": 12.57, "c": 12.701}, "sites": [["Ba", "18b", 0.0032, 0.3601, 0], ["B", "18b", 0.1232, 0.0221, 0.1382], ["B", "18b", 0.1296, 0.0426, 0.8761], ["O", "18b", 0.0218, 0.1186, 0.6357], ["O", "18b", 0.0413, 0.1241, 0.3782], ["O", "18b", 0.1417, 0.4288, 0.8116], ["O", "18b", 0.1696, 0.4177, 0.5374]], "relaxed_in": "r²SCAN", "starting_structure": "a measured one from the Crystallography Open Database"}, "ground_state": {"method": "r²SCAN", "program": "dft", "energy_above_hull_meV_per_atom": 8, "magnetic_order": "none"}, "notes_on_the_results": {"notes": ["The shifts of the crystal's sites run from the reference to the crystal, and are measured from the mean of the O atoms. The largest shift in any direction is 1.18 Å, of O.", "The path has a hump, 48% of the way from the crystal to the reference. It may be far smaller or absent on a better path, and another route could be easier. Without the hump, the barrier would be the reference's own height.", "The path has a gap at every point that was calculated.", "The search went on to far references, which take a large shear, or a shift of over 1.2 Å for some atom or 0.56 Å as a root mean square. Their paths' values are printed only for comparison, since a real crystal may well not switch by so long a route.", "A far one, in space group C2/c, lies 82.6 meV per atom above the crystal. Its unrelaxed path's barrier is 1164 meV per atom, and it carries 43.7 μC/cm².", "The remaining notes are on the crystal's structure and ground state.", "The crystal lies 8 meV per atom above another structure of this formula, one from our own calculations in space group P2_1/c."]}, "run_times": {"this_property": ["r²SCAN relaxation, 3 runs (42 atoms): from 11 s (24 k-points, 2 steps) to 70 s (16 k-points, 17 steps) on 16 vCPUs (AMD EPYC), summing to 96 s.", "r²SCAN single point, 2 runs (42 atoms): 12 s (80 k-points) and 17 s (75 k-points) on 16 vCPUs (AMD EPYC).", "r²SCAN single point with band energies, 4 runs (42 atoms): from 10 s (24 k-points, bands at 5 k-points) to 31 s (24 k-points, bands at 50 k-points) on 16 vCPUs (AMD EPYC), summing to 69 s.", "r²SCAN single point with Berry-phase polarisation, 7 runs (42 atoms, 3×3×3 k-mesh): 97 s to 2.5 min each on 4 vCPUs (AMD EPYC), summing to 15 min.", "r²SCAN single point with Berry-phase polarisation, 10 runs (42 atoms, 3×3×3 k-mesh): 52 s to 1.7 min each on 16 vCPUs (AMD EPYC), summing to 13 min.", "The learned potential PET-OMat, screening of polarisation-switching paths (42 atoms, 3 paths): 54 s on 4 vCPUs (Intel Xeon).", "Together these used 5.5 vCPU-hours."]}}